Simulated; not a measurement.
{"material": "amorphous SiO₂/largely crystalline HfO₂ with an oxide layer of 75% Nb and 25% Sn", "family": "dipole layers between amorphous silica and largely crystalline hafnia", "design": {"dopant": "Nb", "codopant": "Sn", "share": 25}, "added_cations_1e14_per_cm2": {"Nb": 5.44, "Sn": 1.81}, "method": "Learned potentials made this structure. NEP89 quenched the two films, and PET-MAD relaxed them, and then, with every mass set to 25 u, melted the middle of the stack at 5000 K, held it at 3200 K for 4.5 ps, cooled it to 1400 K in 9 ps and then to 100 K, and relaxed it. r²SCAN at 500 eV (PAW, Γ point, dipole correction) then relaxed it for up to 12 steps, towards 0.12 eV/Å. Atoms tagged 0 stayed where the potentials put them, and those tagged 2 moved as one body. The undoped stacks' and crystalline oxides' values were calculated beforehand in the DFT code, with the same PAW files. A threshold shift is the vacuum step of a blank, which is the same stack with a layer of HfO₂, less this stack's.", "check_against_measurements": "This method missed its check: for six elements, differences between mean shifts were 0.32 V off, where 0.25 was allowed and predicting no change gives 0.44. That supports a large change's direction, and not its size. The other quantities are unchecked. No measured shift was compared for Nb. No measured shift was compared for Sn.", "limits": "There is no silicon channel, gate metal or fixed charge, and the layer was put at the interface by hand. The potentials have no explicit long-range electrostatics. PET-MAD's energies favour large dipoles more than r²SCAN's do, so it probably exaggerates differences between layers. The slab's free faces can set its gap. The melt's height is fixed by an assumed volume for each oxide, which the added thickness mostly repeats.", "note": "This is one small glass. Its step scatters from glass to glass by 0.6 to 1.2 V, depending on the layer, so only the mean of many is a prediction. A state's shares are as the DFT code divides it among the atoms, and another division would give other shares.", "zero_of_the_shifts": "The blank only adds HfO₂ to HfO₂, which should shift nothing, yet its vacuum step lies 0.26 ± 0.05 V from that of the stack with no layer, for an unknown cause. So the zero of these shifts is unsure by about that much, and those from the blank were mostly more negative than the measured ones. This layer's mean shift is negative from the blank and positive from the stack with no layer, so the calculation doesn't show which way it moves a threshold.", "threshold_shift_of_all_cells_V": {"mean": -0.261, "standard_error": 0.077, "cells": 123, "mean_from_the_stack_with_no_layer": 0.012}, "r2SCAN": {"vacuum_step_hafnia_less_silica_eV": -0.74, "slab_gap_eV": 2.845, "highest_filled_state_shares": {"Si": 0.0, "O": 0.95, "Hf": 0.05, "Nb": 0.0, "Sn": 0.0}, "lowest_empty_state_shares": {"Si": 0.01, "O": 0.36, "Hf": 0.02, "Nb": 0.54, "Sn": 0.07}, "threshold_shift_V": -1.192, "largest_force_left_eV_per_angstrom": 0.107, "dopants": {"Nb": {"effective_coordination_number": 4.54, "oxygen_bond_angstrom": 1.912, "share_of_its_oxygens_on_Si": 0.16, "share_of_its_oxygens_on_Hf": 0.6}, "Sn": {"effective_coordination_number": 5.22, "oxygen_bond_angstrom": 2.032, "share_of_its_oxygens_on_Si": 0.27, "share_of_its_oxygens_on_Hf": 0.73}}, "Si_O_Si_bridges": 44, "oxygens_on_one_Si": 8, "O_O_bonds": 0}, "structure_from_the_learned_potentials": {"cell_angstrom": [10.5, 10.5, 30.0], "elements": "Si O O O O Si Si O O O Si O Si O O Si Si O Si Si O O O O O O O Si O O Si O O O O O O O Si O Si Si O O Si O Si O O O O Si O O O O Si O O O Si O O Si O O Si O O Si Si Si O Hf Hf O O O O O O O O Hf O Hf O O O O O Hf O Hf O Hf O O O O O Hf Hf O O Hf Hf O O O O O Hf Hf O O O O Hf Hf O O O O Hf Hf O O O O Hf Hf O O Hf Hf O Hf Hf O O O Hf O O Nb O O Sn Sn O O O O Nb O O O O O Nb O O O Nb Nb O Nb O O O", "tags": "000001011011011100101010101100101100001101100101011011011110000110100100221222121111112221212121122121112212111222111122122112111222222112212211111111111111111111111111111", "positions_angstrom": [[2.89, 8.423, 5.933], [7.888, 6.806, 6.282], [8.286, 2.009, 7.26], [9.665, 8.575, 5.785], [4.387, 8.602, 5.358], [6.686, 2.082, 13.45], [6.776, 9.222, 8.815], [4.158, 3.572, 9.885], [8.747, 5.129, 13.511], [8.072, 8.752, 7.951], [10.347, 10.44, 12.119], [10.393, 5.916, 10.742], [1.938, 3.24, 7.0], [7.212, 10.478, 9.761], [6.331, 5.8, 13.041], [9.23, 5.078, 9.977], [1.843, 8.073, 8.475], [3.144, 2.26, 6.521], [5.45, 6.968, 13.735], [1.388, 6.0, 6.475], [5.94, 2.03, 10.658], [4.971, 0.527, 5.768], [10.116, 9.036, 11.249], [1.742, 9.541, 5.576], [7.923, 5.205, 10.942], [8.966, 5.626, 8.47], [7.273, 8.589, 11.97], [7.502, 4.899, 12.476], [0.643, 9.047, 7.933], [0.4, 2.81, 6.696], [0.089, 2.168, 10.128], [2.182, 4.626, 6.238], [1.471, 10.039, 12.27], [7.076, 3.362, 12.585], [7.006, 9.18, 5.523], [5.868, 2.868, 6.212], [1.496, 6.551, 8.007], [10.315, 5.756, 6.178], [1.218, 8.634, 11.419], [6.1, 8.072, 9.802], [8.16, 8.385, 6.357], [6.339, 0.536, 11.02], [6.999, 0.73, 12.526], [10.125, 0.452, 6.306], [8.85, 5.644, 6.846], [1.609, 2.487, 10.709], [0.329, 9.528, 6.396], [2.032, 8.39, 10.032], [4.987, 1.571, 8.272], [9.729, 3.532, 9.943], [1.524, 7.27, 12.23], [9.874, 1.693, 7.277], [9.978, 1.275, 11.31], [5.125, 9.992, 11.239], [2.157, 7.042, 5.498], [4.817, 7.678, 12.379], [5.769, 8.481, 11.348], [10.48, 6.21, 15.667], [6.418, 8.02, 14.576], [5.635, 9.435, 7.688], [4.702, 1.822, 6.679], [6.578, 3.609, 8.574], [3.113, 8.473, 7.55], [1.193, 5.777, 11.704], [10.253, 6.122, 18.689], [1.97, 3.516, 8.585], [2.562, 3.654, 10.061], [10.328, 1.296, 8.762], [8.047, 4.34, 6.382], [5.416, 2.739, 9.327], [7.188, 3.207, 7.104], [5.518, 9.542, 6.075], [3.454, 2.124, 22.814], [10.454, 0.653, 24.207], [1.535, 7.033, 18.35], [6.95, 2.123, 22.819], [5.199, 4.611, 24.584], [5.205, 7.052, 24.635], [5.179, 8.571, 20.944], [5.206, 9.86, 24.58], [7.567, 1.948, 14.763], [8.594, 7.609, 16.945], [7.234, 1.238, 19.864], [6.715, 9.839, 20.186], [5.219, 3.438, 20.993], [10.477, 4.94, 20.476], [10.451, 4.651, 22.627], [10.448, 7.375, 22.822], [10.459, 9.902, 22.623], [9.449, 0.089, 13.451], [1.707, 9.858, 24.578], [5.058, 7.159, 19.137], [3.451, 4.652, 22.629], [3.507, 4.657, 20.432], [10.452, 2.126, 22.821], [7.043, 5.069, 20.579], [1.696, 8.737, 21.073], [3.452, 7.372, 22.824], [8.7, 4.611, 24.583], [0.171, 8.664, 18.923], [6.956, 7.371, 22.816], [9.24, 1.308, 15.581], [6.606, 8.801, 16.856], [5.496, 9.15, 18.559], [1.706, 1.799, 24.631], [3.455, 0.653, 24.205], [3.422, 9.632, 20.317], [8.698, 7.055, 24.642], [8.695, 1.838, 17.306], [3.004, 0.787, 15.657], [8.743, 3.614, 20.956], [3.458, 9.897, 22.624], [6.952, 5.905, 24.211], [8.7, 3.241, 23.109], [6.958, 3.729, 19.045], [7.842, 9.297, 18.527], [8.85, 6.152, 20.783], [1.386, 8.38, 16.64], [6.951, 0.655, 24.21], [8.702, 8.491, 23.107], [4.883, 0.56, 20.321], [1.7, 4.607, 24.583], [8.706, 9.864, 24.575], [3.298, 2.878, 19.209], [8.856, 7.553, 19.164], [1.702, 8.488, 23.107], [8.705, 8.918, 20.871], [10.072, 1.171, 19.885], [2.924, 10.143, 18.299], [5.2, 1.804, 24.637], [5.201, 3.243, 23.109], [5.205, 8.489, 23.108], [1.696, 7.05, 24.637], [6.953, 9.901, 22.626], [10.447, 5.903, 24.212], [8.669, 2.467, 19.153], [1.625, 3.473, 21.009], [1.703, 3.241, 23.107], [3.449, 5.903, 24.214], [4.327, 3.752, 16.044], [8.7, 1.804, 24.636], [6.953, 4.649, 22.628], [0.094, 9.876, 20.552], [1.187, 1.485, 17.647], [2.364, 5.876, 16.865], [9.96, 8.286, 15.876], [10.227, 3.096, 15.131], [0.985, 4.888, 13.05], [5.434, 2.25, 19.417], [7.892, 9.221, 13.697], [1.905, 0.666, 20.462], [8.161, 9.783, 15.625], [4.262, 5.314, 18.535], [2.346, 5.051, 10.838], [4.126, 5.493, 16.495], [3.167, 7.862, 19.179], [7.031, 6.677, 19.221], [9.507, 8.025, 14.13], [5.427, 7.061, 17.033], [5.162, 2.031, 13.986], [1.874, 10.391, 16.865], [1.843, 5.807, 20.077], [5.554, 10.322, 15.875], [0.046, 3.504, 19.005], [1.486, 2.191, 19.429], [10.283, 4.83, 14.502], [5.117, 5.917, 20.8], [4.772, 1.488, 15.81], [4.355, 6.322, 14.707], [5.382, 1.842, 17.505], [0.069, 10.252, 15.94]]}, "structure_after_r2SCAN": {"cell_angstrom": [10.5, 10.5, 30.0], "elements": "Si O O O O Si Si O O O Si O Si O O Si Si O Si Si O O O O O O O Si O O Si O O O O O O O Si O Si Si O O Si O Si O O O O Si O O O O Si O O O Si O O Si O O Si O O Si Si Si O Hf Hf O O O O O O O O Hf O Hf O O O O O Hf O Hf O Hf O O O O O Hf Hf O O Hf Hf O O O O O Hf Hf O O O O Hf Hf O O O O Hf Hf O O O O Hf Hf O O Hf Hf O Hf Hf O O O Hf O O Nb O O Sn Sn O O O O Nb O O O O O Nb O O O Nb Nb O Nb O O O", "tags": "000001011011011100101010101100101100001101100101011011011110000110100100221222121111112221212121122121112212111222111122122112111222222112212211111111111111111111111111111", "positions_angstrom": [[2.89, 8.423, 5.933], [7.888, 6.806, 6.282], [8.286, 2.009, 7.26], [9.665, 8.575, 5.785], [4.387, 8.602, 5.358], [6.906, 1.922, 13.456], [6.776, 9.222, 8.815], [4.182, 3.547, 9.886], [8.923, 4.919, 13.505], [8.072, 8.752, 7.951], [10.415, 10.392, 12.088], [10.442, 5.886, 10.745], [1.938, 3.24, 7.0], [7.222, 10.47, 9.746], [6.462, 5.575, 13.127], [9.266, 5.068, 9.975], [1.843, 8.073, 8.475], [3.144, 2.26, 6.521], [5.58, 6.772, 13.754], [1.388, 6.0, 6.475], [5.916, 1.958, 10.674], [4.971, 0.527, 5.768], [10.186, 8.996, 11.213], [1.742, 9.541, 5.576], [7.983, 5.158, 10.972], [8.966, 5.626, 8.47], [7.422, 8.449, 11.964], [7.646, 4.74, 12.501], [0.643, 9.047, 7.933], [0.4, 2.81, 6.696], [0.108, 2.159, 10.131], [2.182, 4.626, 6.238], [1.54, 10.008, 12.237], [7.268, 3.192, 12.556], [7.006, 9.18, 5.523], [5.868, 2.868, 6.212], [1.496, 6.551, 8.007], [10.315, 5.756, 6.178], [1.283, 8.596, 11.412], [6.161, 8.047, 9.803], [8.16, 8.385, 6.357], [6.388, 0.483, 11.045], [7.178, 0.625, 12.468], [10.125, 0.452, 6.306], [8.85, 5.644, 6.846], [1.626, 2.496, 10.707], [0.329, 9.528, 6.396], [2.085, 8.368, 10.022], [4.987, 1.571, 8.272], [9.748, 3.516, 9.926], [1.589, 7.236, 12.225], [9.874, 1.693, 7.277], [10.031, 1.25, 11.327], [5.24, 9.884, 11.343], [2.157, 7.042, 5.498], [4.992, 7.495, 12.385], [5.901, 8.375, 11.381], [10.633, 5.951, 15.652], [6.586, 7.799, 14.579], [5.635, 9.435, 7.688], [4.702, 1.822, 6.679], [6.578, 3.609, 8.574], [3.113, 8.473, 7.55], [1.258, 5.746, 11.688], [10.43, 5.802, 18.679], [1.97, 3.516, 8.585], [2.59, 3.65, 10.049], [10.328, 1.296, 8.762], [8.047, 4.34, 6.382], [5.44, 2.71, 9.345], [7.188, 3.207, 7.104], [5.518, 9.542, 6.075], [3.62, 1.776, 22.786], [10.62, 0.306, 24.179], [1.699, 6.731, 18.347], [7.116, 1.776, 22.79], [5.365, 4.263, 24.556], [5.371, 6.705, 24.606], [5.353, 8.236, 20.908], [5.372, 9.513, 24.552], [7.813, 1.77, 14.744], [8.756, 7.329, 16.906], [7.399, 0.892, 19.816], [6.891, 9.504, 20.181], [5.386, 3.097, 20.966], [10.649, 4.606, 20.454], [10.617, 4.304, 22.599], [10.614, 7.027, 22.793], [10.625, 9.555, 22.594], [9.559, -0.061, 13.45], [1.872, 9.51, 24.55], [5.243, 6.829, 19.1], [3.617, 4.305, 22.6], [3.679, 4.324, 20.399], [10.618, 1.779, 22.792], [7.212, 4.729, 20.558], [1.854, 8.388, 21.034], [3.618, 7.025, 22.796], [8.866, 4.264, 24.554], [0.328, 8.351, 18.876], [7.122, 7.023, 22.787], [9.471, 1.077, 15.558], [6.783, 8.512, 16.838], [5.662, 8.832, 18.527], [1.872, 1.452, 24.602], [3.621, 0.306, 24.177], [3.586, 9.294, 20.307], [8.864, 6.708, 24.614], [8.888, 1.549, 17.276], [3.2, 0.489, 15.624], [8.912, 3.275, 20.927], [3.624, 9.55, 22.595], [7.118, 5.557, 24.183], [8.866, 2.894, 23.081], [7.123, 3.389, 19.029], [8.013, 8.97, 18.523], [9.018, 5.814, 20.767], [1.54, 8.078, 16.604], [7.117, 0.308, 24.181], [8.868, 8.143, 23.078], [5.052, 0.224, 20.296], [1.866, 4.26, 24.554], [8.872, 9.516, 24.546], [3.463, 2.531, 19.19], [9.017, 7.214, 19.148], [1.867, 8.141, 23.078], [8.876, 8.572, 20.848], [10.242, 0.844, 19.868], [3.075, 9.82, 18.278], [5.366, 1.457, 24.609], [5.367, 2.896, 23.081], [5.371, 8.142, 23.08], [1.862, 6.702, 24.608], [7.119, 9.553, 22.598], [10.613, 5.556, 24.184], [8.843, 2.134, 19.14], [1.782, 3.129, 20.974], [1.869, 2.894, 23.079], [3.615, 5.555, 24.186], [4.491, 3.506, 15.985], [8.866, 1.456, 24.608], [7.119, 4.301, 22.599], [0.262, 9.544, 20.529], [1.344, 1.166, 17.6], [2.51, 5.578, 16.85], [10.129, 8.018, 15.854], [10.487, 2.84, 15.071], [1.134, 4.798, 13.002], [5.598, 1.911, 19.394], [8.072, 8.988, 13.707], [2.063, 0.322, 20.438], [8.349, 9.53, 15.623], [4.429, 4.992, 18.496], [2.404, 5.075, 10.775], [4.277, 5.23, 16.469], [3.347, 7.533, 19.156], [7.208, 6.318, 19.184], [9.697, 7.818, 14.079], [5.619, 6.752, 17.0], [5.386, 1.836, 13.99], [2.062, 10.078, 16.827], [2.018, 5.472, 20.052], [5.764, 10.071, 15.842], [0.213, 3.175, 18.976], [1.648, 1.852, 19.397], [10.472, 4.589, 14.47], [5.282, 5.578, 20.762], [4.958, 1.218, 15.777], [4.455, 6.15, 14.701], [5.522, 1.599, 17.472], [0.261, 9.97, 15.891]]}, "run_times": ["melt and quench of 2 cells with the learned potential PET-MAD, 64 runs (171 atoms): 3,361 to 6,929 s each on 4 vCPUs (AMD EPYC, Intel Xeon).", "r²SCAN relaxation, 128 runs (171 atoms): 155 to 892 s each on 16 vCPUs (AMD EPYC, Intel Xeon).", "HSE06 single point, 4 runs (171 atoms): 633 to 824 s each on 16 vCPUs (AMD EPYC, Intel Xeon)."]}